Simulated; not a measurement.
{"formula": "PbPdSi(P2O7)2", "space_group": "P2_1/m", "property": "elastic stiffness", "method": {"name": "r²SCAN, from the stresses under strains of about 1% with the atoms relaxed, at 0 K", "program": "dft", "known_error": "In our tests of r²SCAN on semiconductors and insulators without moments, the bulk modulus was typically 6% from the measured one (167 crystals), and the shear modulus 4%, mostly too high (57)."}, "notes": ["The constants are the independent ones, in Voigt's notation, with x along a and y in the plane of a and b.", "The first three moduli are a polycrystal's, as Hill's means of Reuss's and Voigt's bounds, and they give the sound speeds and the Debye temperature. The hydrostatic bulk modulus is a single crystal's, in the limit of zero pressure. The minimum conductivity is Cahill's estimate of what vibrations alone would carry in the same solid fully disordered, at high temperature, and isn't the crystal's.", "An elastically stable crystal can still have unstable vibrations.", "The values leave out spin–orbit coupling.", "The remaining notes are on the crystal's structure and ground state.", "In our tests on compounds of Rh, Ir, Pd, Pt or Au with oxygen or a halogen, the gap in r²SCAN was typically 30 to 50% narrower than HSE06's, which may itself be too wide."], "structure": {"cell": {"a": 4.613, "b": 17.258, "c": 6.457, "beta": 102.1}, "sites": [["Pb", "2e", 0.1152, 0.25, 0.8623], ["Pd", "2e", 0.6236, 0.25, 0.3571], ["Si", "2a", 0, 0, 0], ["P", "4f", 0.1203, 0.1232, 0.3518], ["P", "4f", 0.432, 0.0861, 0.7774], ["O", "4f", 0.0655, 0.5683, 0.8059], ["O", "4f", 0.0677, 0.6702, 0.5247], ["O", "4f", 0.1578, 0.074, 0.872], ["O", "4f", 0.314, 0.1716, 0.236], ["O", "4f", 0.3271, 0.0718, 0.5268], ["O", "4f", 0.3442, 0.522, 0.159], ["O", "4f", 0.4652, 0.6685, 0.1859]], "relaxed_in": "r²SCAN", "starting_structure": "a calculated one from the Materials Project"}, "values": {"bulk_modulus_GPa": 66.4, "shear_modulus_GPa": 47.8, "young_modulus_GPa": 116, "poisson_ratio": 0.21, "elastically_stable": true, "elastic_constants_GPa": {"C11": 110, "C12": 21.9, "C13": 19.8, "C22": 140, "C23": 58.7, "C33": 194, "C44": 31.8, "C55": 51.3, "C66": 61.6, "C15": 9.5, "C25": 18.1, "C35": 23.0, "C46": 17.2}, "density_g_per_cm3": 4.56, "hydrostatic_bulk_modulus_GPa": 61.2, "bulk_modulus_bounds_GPa": [61.2, 71.7], "shear_modulus_bounds_GPa": [43.6, 51.9], "universal_anisotropy_index": 1.1, "bulk_over_shear_modulus": 1.39, "young_moduli_along_x_y_z_GPa": [106, 118, 164], "linear_compressibilities_along_x_y_z_per_TPa": [7.85, 5.12, 3.37], "longitudinal_sound_speed_km_per_s": 5.34, "transverse_sound_speed_km_per_s": 3.24, "mean_sound_speed_km_per_s": 3.58, "debye_temperature_K": 466, "minimum_lattice_thermal_conductivity_W_per_m_K": 1.3}, "ground_state": {"method": "r²SCAN", "program": "dft", "energy_above_hull_meV_per_atom": 0, "magnetic_order": "none"}, "run_times": {"this_property": ["r²SCAN relaxation in a fixed cell for the elastic constants, 9 runs (42 atoms, 40 k-points): from 16 s (4 steps) to 86 s (7 steps) on 16 vCPUs, summing to 6.0 min."]}}